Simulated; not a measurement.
{"material": "amorphous SiO₂/largely crystalline HfO₂ with an oxide layer of 75% Al and 25% Sn", "family": "dipole layers between amorphous silica and largely crystalline hafnia", "design": {"dopant": "Sn", "codopant": "Al", "share": 75}, "added_cations_1e14_per_cm2": {"Al": 5.44, "Sn": 1.81}, "method": "Learned potentials made this structure. NEP89 quenched the two films, and PET-MAD relaxed them, and then, with every mass set to 25 u, melted the middle of the stack at 5000 K, held it at 3200 K for 4.5 ps, cooled it to 1400 K in 9 ps and then to 100 K, and relaxed it. r²SCAN at 500 eV (PAW, Γ point, dipole correction) then relaxed it for up to 12 steps, towards 0.12 eV/Å. Atoms tagged 0 stayed where the potentials put them, and those tagged 2 moved as one body. The undoped stacks' and crystalline oxides' values were calculated beforehand in the DFT code, with the same PAW files. A threshold shift is the vacuum step of a blank, which is the same stack with a layer of HfO₂, less this stack's.", "check_against_measurements": "This method missed its check: for six elements, differences between mean shifts were 0.32 V off, where 0.25 was allowed and predicting no change gives 0.44. That supports a large change's direction, and not its size. The other quantities are unchecked. Measured with Al alone, in other stacks: +40 mV for each 10¹⁴/cm² (Suarez-Segovia et al., IEEE Electron Device Letters), and +0.12 V for 0.56 nm of its oxide (Zheng et al., IEEE Transactions on Electron Devices, 2022). No measured shift was compared for Sn.", "limits": "There is no silicon channel, gate metal or fixed charge, and the layer was put at the interface by hand. The potentials have no explicit long-range electrostatics. PET-MAD's energies favour large dipoles more than r²SCAN's do, so it probably exaggerates differences between layers. The slab's free faces can set its gap. The melt's height is fixed by an assumed volume for each oxide, which the added thickness mostly repeats.", "note": "This is one small glass. Its step scatters from glass to glass by 0.6 to 1.2 V, depending on the layer, so only the mean of many is a prediction. A state's shares are as the DFT code divides it among the atoms, and another division would give other shares.", "zero_of_the_shifts": "The blank only adds HfO₂ to HfO₂, which should shift nothing, yet its vacuum step lies 0.26 ± 0.05 V from that of the stack with no layer, for an unknown cause. So the zero of these shifts is unsure by about that much, and those from the blank were mostly more negative than the measured ones. This layer's mean shift is negative from the blank and positive from the stack with no layer, so the calculation doesn't show which way it moves a threshold.", "threshold_shift_of_all_cells_V": {"mean": -0.05, "standard_error": 0.076, "cells": 117, "mean_from_the_stack_with_no_layer": 0.253}, "r2SCAN": {"vacuum_step_hafnia_less_silica_eV": -0.841, "slab_gap_eV": 3.275, "highest_filled_state_shares": {"O": 0.96, "Si": 0.0, "Hf": 0.04, "Al": 0.0, "Sn": 0.0}, "lowest_empty_state_shares": {"O": 0.59, "Si": 0.03, "Hf": 0.08, "Al": 0.03, "Sn": 0.28}, "threshold_shift_V": -0.134, "largest_force_left_eV_per_angstrom": 0.45, "dopants": {"Al": {"effective_coordination_number": 4.44, "oxygen_bond_angstrom": 1.808, "share_of_its_oxygens_on_Si": 0.32, "share_of_its_oxygens_on_Hf": 0.68}, "Sn": {"effective_coordination_number": 4.92, "oxygen_bond_angstrom": 2.01, "share_of_its_oxygens_on_Si": 0.33, "share_of_its_oxygens_on_Hf": 0.56}}, "Si_O_Si_bridges": 43, "oxygens_on_one_Si": 10, "O_O_bonds": 0}, "structure_from_the_learned_potentials": {"cell_angstrom": [10.5, 10.5, 29.0], "elements": "O O O O O O Si O Si Si Si O O O O O Si Si Si O O O O O O Si Si Si O O O Si O O O O Si O O O O Si O O O O Si Si O O Si Si O O Si O O O O O Si Si Si Si O O O Si O O O Si O O Hf O O Hf O Hf O O O Hf O Hf O O O O Hf O Hf Hf Hf Hf O O O O O O Hf O O O Hf O Hf O O O O Hf O O Hf Hf O O O Hf O O Hf O Hf O O O Hf Hf O O O Hf Hf O O O O Hf O O Al O O Al Al O O O Al O Al O Al O O Sn Sn O O O O", "tags": "101110011011010001010010011000100001011110010000100011110011111001010101211122122221221112212111211211222111121122221212211221122111221221112221111111111111111111111", "positions_angstrom": [[8.024, 2.743, 9.763], [5.072, 6.774, 6.599], [5.269, 6.196, 10.186], [7.827, 4.176, 11.734], [1.205, 8.354, 12.004], [7.881, 7.636, 6.262], [1.552, 8.604, 6.604], [7.233, 7.609, 10.953], [3.886, 5.406, 9.992], [4.148, 9.952, 6.437], [7.861, 0.044, 11.646], [2.946, 6.322, 10.968], [2.979, 3.093, 6.506], [3.011, 2.518, 12.775], [3.766, 5.393, 8.329], [9.77, 1.144, 8.694], [4.413, 2.364, 6.738], [6.76, 8.087, 12.412], [8.202, 1.289, 9.097], [3.793, 3.878, 10.536], [1.189, 4.68, 8.088], [5.832, 3.13, 6.43], [0.657, 0.343, 12.825], [2.469, 7.542, 7.469], [9.342, 5.638, 5.541], [1.46, 6.855, 11.334], [10.478, 0.931, 14.177], [9.357, 4.074, 5.987], [6.7, 7.83, 8.453], [0.802, 9.751, 7.468], [0.835, 6.874, 9.852], [0.252, 5.694, 8.949], [4.373, 0.968, 5.889], [9.897, 6.681, 7.949], [2.63, 5.498, 6.006], [7.535, 5.444, 9.411], [3.447, 0.871, 8.891], [7.892, 1.52, 12.295], [0.712, 10.032, 10.151], [5.556, 2.627, 11.985], [9.223, 9.665, 11.801], [7.42, 2.819, 6.71], [1.883, 1.278, 8.708], [4.459, 3.615, 14.766], [0.444, 3.66, 5.9], [4.423, 2.023, 8.326], [1.805, 4.212, 6.631], [0.62, 0.262, 8.707], [6.711, 9.708, 12.387], [3.784, 10.035, 8.029], [9.432, 7.019, 6.408], [6.34, 7.835, 6.876], [1.605, 0.252, 18.055], [9.888, 4.684, 9.905], [6.677, 6.771, 9.704], [3.072, 6.651, 14.01], [8.34, 2.939, 5.301], [7.462, 1.465, 7.643], [5.261, 7.647, 12.843], [3.746, 1.154, 10.522], [3.989, 2.522, 11.462], [8.348, 4.272, 10.173], [4.612, 7.081, 14.203], [3.541, 6.37, 7.054], [8.438, 3.956, 7.386], [7.593, 0.157, 10.038], [2.795, 9.296, 5.732], [7.066, 2.93, 12.489], [5.598, 9.187, 6.312], [8.528, 7.834, 16.059], [0.24, 7.899, 5.865], [0.346, 9.706, 11.681], [7.895, 2.954, 21.68], [9.872, 3.923, 16.778], [1.003, 5.232, 16.68], [6.314, 8.108, 17.758], [7.894, 9.955, 21.681], [4.056, 1.2, 22.178], [9.625, 4.826, 20.021], [1.391, 6.449, 23.273], [7.938, 1.202, 23.638], [10.423, 6.451, 21.879], [10.422, 2.951, 21.881], [3.474, 4.222, 18.517], [2.686, 4.7, 23.649], [1.391, 2.949, 23.273], [9.426, 8.19, 19.898], [1.46, 8.226, 19.454], [5.48, 0.944, 19.539], [7.938, 4.702, 23.636], [6.646, 2.949, 23.267], [4.66, 4.75, 20.106], [9.308, 4.7, 22.165], [8.602, 4.523, 18.299], [2.67, 2.923, 14.749], [4.077, 1.226, 18.15], [0.245, 1.2, 23.693], [1.259, 4.482, 14.724], [7.861, 7.54, 13.449], [5.499, 1.199, 23.699], [2.985, 2.424, 19.134], [4.342, 6.219, 18.113], [1.392, 9.949, 23.273], [0.244, 4.701, 23.695], [2.645, 6.453, 21.692], [7.703, 2.173, 16.151], [8.274, 7.945, 18.13], [7.775, 10.348, 18.205], [0.219, 9.945, 19.226], [10.421, 9.95, 21.882], [1.523, 9.234, 15.572], [9.932, 9.252, 17.452], [5.169, 9.95, 21.886], [6.645, 6.449, 23.266], [2.686, 1.203, 23.65], [5.498, 8.199, 23.698], [3.143, 7.885, 18.421], [9.308, 1.2, 22.166], [7.644, 2.914, 18.799], [2.643, 2.954, 21.69], [7.896, 6.454, 21.68], [5.595, 6.438, 19.66], [5.02, 3.037, 17.566], [2.686, 8.202, 23.647], [4.058, 8.2, 22.176], [9.92, 6.379, 17.908], [0.35, 6.438, 19.742], [5.498, 4.7, 23.698], [7.938, 8.201, 23.635], [9.584, 10.199, 14.946], [7.429, 1.214, 19.656], [8.004, 0.251, 16.27], [0.244, 8.199, 23.695], [5.169, 2.95, 21.886], [6.279, 10.171, 15.784], [6.645, 9.949, 23.268], [9.309, 8.2, 22.165], [3.439, 1.29, 16.154], [7.451, 6.143, 18.856], [4.372, 7.998, 20.029], [5.17, 6.449, 21.884], [4.056, 4.699, 22.177], [2.643, 9.956, 21.691], [9.623, 2.265, 14.188], [5.31, 8.994, 16.605], [9.502, 0.896, 19.981], [0.473, 7.047, 15.007], [0.262, 5.644, 13.86], [8.815, 3.46, 15.194], [9.164, 5.104, 14.405], [4.274, 8.233, 15.373], [2.193, 6.969, 16.84], [2.014, 0.256, 16.323], [7.158, 3.402, 14.073], [2.311, 7.678, 15.226], [2.492, 3.936, 16.749], [10.258, 8.609, 15.735], [1.203, 1.345, 15.175], [3.953, 9.561, 17.63], [6.007, 3.424, 15.852], [7.674, 6.325, 14.959], [1.735, 5.345, 18.82], [0.648, 5.841, 12.248], [5.704, 6.088, 14.892], [7.465, 4.766, 16.361]]}, "structure_after_r2SCAN": {"cell_angstrom": [10.5, 10.5, 29.0], "elements": "O O O O O O Si O Si Si Si O O O O O Si Si Si O O O O O O Si Si Si O O O Si O O O O Si O O O O Si O O O O Si Si O O Si Si O O Si O O O O O Si Si Si Si O O O Si O O O Si O O Hf O O Hf O Hf O O O Hf O Hf O O O O Hf O Hf Hf Hf Hf O O O O O O Hf O O O Hf O Hf O O O O Hf O O Hf Hf O O O Hf O O Hf O Hf O O O Hf Hf O O O Hf Hf O O O O Hf O O Al O O Al Al O O O Al O Al O Al O O Sn Sn O O O O", "tags": "101110011011010001010010011000100001011110010000100011110011111001010101211122122221221112212111211211222111121122221212211221122111221221112221111111111111111111111", "positions_angstrom": [[8.013, 2.731, 9.761], [5.072, 6.774, 6.599], [5.354, 6.206, 10.167], [7.921, 4.158, 11.72], [1.335, 8.229, 11.978], [7.881, 7.636, 6.262], [1.552, 8.604, 6.604], [7.484, 7.508, 10.899], [4.004, 5.362, 9.973], [4.148, 9.952, 6.437], [8.039, -0.056, 11.626], [3.049, 6.286, 10.897], [2.979, 3.093, 6.506], [3.274, 2.314, 12.763], [3.766, 5.393, 8.329], [9.77, 1.144, 8.694], [4.413, 2.364, 6.738], [7.116, 7.905, 12.416], [8.202, 1.289, 9.097], [3.987, 3.84, 10.559], [1.189, 4.68, 8.088], [5.832, 3.13, 6.43], [0.934, 0.15, 12.818], [2.469, 7.542, 7.469], [9.342, 5.638, 5.541], [1.57, 6.745, 11.316], [10.888, 0.421, 14.302], [9.357, 4.074, 5.987], [6.7, 7.83, 8.453], [0.802, 9.751, 7.468], [0.845, 6.83, 9.885], [0.252, 5.694, 8.949], [4.373, 0.968, 5.889], [9.897, 6.681, 7.949], [2.63, 5.498, 6.006], [7.551, 5.387, 9.338], [3.447, 0.871, 8.891], [8.132, 1.434, 12.236], [0.821, 9.978, 10.115], [5.774, 2.497, 11.918], [9.409, 9.589, 11.774], [7.42, 2.819, 6.71], [1.883, 1.278, 8.708], [4.881, 3.201, 14.705], [0.444, 3.66, 5.9], [4.423, 2.023, 8.326], [1.805, 4.212, 6.631], [0.62, 0.262, 8.707], [6.983, 9.534, 12.437], [3.784, 10.035, 8.029], [9.432, 7.019, 6.408], [6.34, 7.835, 6.876], [2.136, -0.369, 18.055], [9.909, 4.666, 9.897], [6.767, 6.748, 9.676], [3.569, 6.194, 14.011], [8.34, 2.939, 5.301], [7.462, 1.465, 7.643], [5.668, 7.336, 12.852], [3.843, 1.1, 10.489], [4.19, 2.437, 11.432], [8.373, 4.257, 10.144], [5.104, 6.628, 14.175], [3.541, 6.37, 7.054], [8.438, 3.956, 7.386], [7.673, 0.104, 10.037], [2.795, 9.296, 5.732], [7.273, 2.824, 12.446], [5.598, 9.187, 6.312], [9.175, 7.222, 15.988], [0.24, 7.899, 5.865], [0.523, 9.591, 11.64], [8.565, 2.204, 21.677], [10.373, 3.419, 16.693], [1.54, 4.744, 16.674], [7.034, 7.722, 17.585], [8.564, 9.205, 21.678], [4.726, 0.45, 22.174], [10.241, 4.173, 19.984], [2.061, 5.7, 23.27], [8.609, 0.452, 23.634], [11.093, 5.702, 21.876], [11.092, 2.201, 21.878], [3.984, 3.611, 18.524], [3.356, 3.95, 23.646], [2.061, 2.2, 23.27], [10.069, 7.497, 19.907], [2.165, 7.555, 19.47], [6.224, 0.325, 19.393], [8.608, 3.952, 23.633], [7.316, 2.199, 23.264], [5.227, 4.025, 20.099], [9.978, 3.951, 22.162], [9.192, 4.013, 18.276], [3.129, 2.444, 14.775], [4.852, 0.721, 18.004], [0.915, 0.45, 23.69], [1.732, 3.978, 14.684], [8.249, 7.321, 13.407], [6.169, 0.449, 23.695], [3.67, 1.749, 19.061], [4.977, 5.589, 18.129], [2.062, 9.199, 23.27], [0.914, 3.951, 23.692], [3.315, 5.703, 21.688], [7.945, 1.99, 16.154], [8.91, 7.338, 18.036], [8.558, 10.218, 17.851], [0.873, 9.249, 19.263], [11.091, 9.2, 21.879], [2.078, 8.741, 15.557], [10.602, 8.497, 17.547], [5.839, 9.2, 21.882], [7.315, 5.699, 23.263], [3.356, 0.453, 23.647], [6.168, 7.449, 23.695], [3.856, 7.339, 18.423], [9.979, 0.45, 22.162], [8.173, 2.487, 18.839], [3.314, 2.204, 21.687], [8.566, 5.704, 21.677], [6.201, 5.695, 19.713], [5.551, 2.647, 17.485], [3.356, 7.452, 23.644], [4.728, 7.45, 22.173], [10.524, 5.769, 17.903], [0.954, 5.819, 19.754], [6.168, 3.95, 23.695], [8.608, 7.451, 23.632], [10.121, 9.621, 15.002], [8.145, 0.722, 19.54], [8.43, 0.119, 15.955], [0.914, 7.449, 23.692], [5.839, 2.2, 21.882], [6.735, 9.822, 15.654], [7.316, 9.199, 23.264], [9.979, 7.45, 22.162], [3.944, 0.768, 16.094], [8.02, 5.607, 18.827], [5.078, 7.315, 20.035], [5.84, 5.699, 21.881], [4.726, 3.95, 22.174], [3.314, 9.206, 21.688], [9.762, 1.532, 14.534], [5.934, 8.565, 16.528], [10.114, 0.189, 19.989], [1.069, 6.502, 15.098], [0.801, 5.197, 13.863], [9.193, 3.095, 15.244], [9.676, 4.635, 14.299], [4.833, 7.712, 15.41], [2.822, 6.434, 16.888], [2.521, -0.234, 16.347], [7.536, 3.188, 14.021], [2.88, 7.186, 15.302], [2.992, 3.388, 16.718], [10.82, 8.088, 15.782], [1.625, 0.878, 15.238], [4.62, 9.049, 17.645], [6.418, 3.312, 15.798], [8.222, 5.928, 14.788], [2.269, 4.7, 18.78], [0.919, 5.658, 12.273], [6.236, 5.597, 14.751], [8.017, 4.476, 16.3]]}, "run_times": ["melt and quench of 2 cells with the learned potential PET-MAD, 64 runs (165 atoms): 2,051 to 6,573 s each on 4 vCPUs (AMD EPYC, Intel Xeon).", "r²SCAN relaxation, 127 runs (165 atoms): 98 to 1,062 s each on 16 vCPUs (AMD EPYC, Intel Xeon).", "HSE06 single point, 3 runs (165 atoms): 389 to 684 s each on 16 vCPUs (AMD EPYC)."]}